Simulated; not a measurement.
{"formula": "BaV2O5(SeO3)", "space_group": "Pnma", "property": "an insulator's band gap by Slater's half-occupation idea, a semilocal stand-in for GW", "method": {"name": "the DFT-1/2 method, starting from the crystal as relaxed in r²SCAN", "program": "VASP 6.6.1; Quantum ESPRESSO 7.5 for the free atoms' tabulated potentials", "run_in": "PBEsol-1/2", "in_general": "Ferreira, Marques and Teles's method (2008) adds to PBEsol the change in an atom's potential on losing half an electron, cut off to give the widest gap. It is self-consistent, without spin–orbit coupling. Against Tran and Blaha's measured gaps (2017), ours average 0.3 eV too wide for 32 semiconductors (at worst 1.0), and too narrow for five wide-gap oxides (0.5), seven wide-gap halides (1.0), and copper(I) oxide and halides (0.9). Quantum ESPRESSO's atomic code gives that change in the potential, and VASP the levels. Our own scripts trim the change, add it to the PAW data, choose the shells and radii, and find the band edges.", "caveats": ["Its base functional and its rule for d shells were kept here partly because the alternatives overshot measured gaps further, and this crystal may have been among those compared."]}, "caution": "Some of these results are doubtful; see the notes after them.", "values": {"band_gap_in_PBEsol-1/2_in_eV": 2.23, "excess_of_the_least_direct_gap_over_the_band_gap_in_PBEsol-1/2_in_eV": 0.08}, "structure": {"cell": {"a": 14.051, "b": 5.366, "c": 9.02}, "sites": [["Ba", "4c", 0.0784, 0.25, 0.199], ["V", "4c", 0.2868, 0.25, 0.4404], ["V", "4c", 0.3391, 0.25, 0.0313], ["Se", "4c", 0.1021, 0.25, 0.7798], ["O", "4c", 0.2754, 0.25, 0.1878], ["O", "4c", 0.3043, 0.25, 0.614], ["O", "4c", 0.451, 0.25, 0.079], ["O", "4c", 0.4851, 0.25, 0.7373], ["O", "8d", 0.112, 0.0041, 0.9061], ["O", "8d", 0.1932, 0.0133, 0.4226]], "relaxed_in": "r²SCAN", "starting_structure": "a measured one from the Crystallography Open Database"}, "notes_on_the_results": {"notes": ["Band gap in PBEsol-1/2, by VASP, on the structure that r²SCAN gave: 2.23 eV, indirect, from a point near k = (0, 0.46, 0.04) to Γ. The least direct gap is 2.31 eV, at Γ. Here k is in the reciprocal axes of the conventional cell.", "In plain PBEsol, the valence top's projection on the atoms' orbitals is 91% O p. Half an electron was taken from O 2p.", "The radius was scanned on a coarser k-mesh, where plain PBEsol gives a gap of 1.86 eV. With O 2p's potential cut off at 1.24, 1.45 and 1.70 Å, the gap is 2.21, 2.21 and 1.86 eV, so 1.34 Å was taken, at the peak of a curve through those.", "With the correction, Se 4p holds 13% of the top on that mesh, short of the quarter from which a shell is corrected. Correcting it too would give 2.85 eV there, in place of 2.23. That threshold is only a convention, and a like crystal may fall on its other side.", "With the correction, the projection is 74% O p and 13% Se p at the valence top, and 87% V d at the conduction bottom.", "Band gap in r²SCAN itself, by our DFT code in the ground state: 2.13 eV, indirect, from the zone-boundary point k = (0, 0.5, 0.5) to Γ."]}, "run_times": {"this_calculation": ["VASP, PBEsol-1/2 ground state and band-edge search, with the coarser runs that choose the correction (48 atoms, 16 k-points): 92 min on 16 vCPUs (AMD EPYC)."]}}